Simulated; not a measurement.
{"material": "amorphous Ta₅₀Zr₃₀La₂₀ oxide", "nominal_atomic_percent": {"La": 6.35, "O": 68.25, "Ta": 15.87, "Zr": 9.52}, "how_its_cells_were_made": "The learned potential PET-MAD-S 1.6 cooled 6 melts of about 99 atoms (starting temperature 4000 to 4500 K) at 88 to 99 K/ps, with its pressure corrected to DFT's, to 45% of their starting temperature, and then to 300 K in a few ps. VASP, in r²SCAN+rVV10 without spin, then relaxed each glass's atoms and volume at 0 K. Springs kept the hot anions from pairing. So fast a quench leaves more disorder than a real glass has, and the composition may really crystallise or unmix.", "cell": "Number 6 of 6. One cell's values scatter about the glass's.", "atoms_in_the_cell": {"La": 7, "O": 68, "Ta": 15, "Zr": 10}, "structure": {"method": "A learned potential's quench, last relaxed in r²SCAN+rVV10 by our DFT code.", "cubic_cell_side_angstrom": 10.984, "positions_angstrom": {"La": [[1.59, 9.26, 3.91], [2.35, 0.96, 10.7], [0.04, 8.09, 10.26], [0.84, 0.28, 7.3], [6.87, 7.69, 7.02], [7.17, 1.8, 3.08], [4.25, 2.89, 7.24]], "O": [[0.81, 3.08, 10.9], [9.43, 1.5, 2.07], [1.9, 5.94, 2.2], [10.25, 10.23, 8.79], [4.87, 6.31, 7.66], [2.24, 2.23, 8.68], [4.86, 1.48, 9.95], [2.33, 4.47, 7.41], [5.25, 0.74, 2.55], [4.38, 0.5, 7.5], [8.68, 7.74, 5.36], [9.04, 1.61, 10.11], [7.47, 5.45, 8.34], [6.01, 0.89, 5.47], [4.09, 4.86, 5.39], [6.23, 4.88, 0.27], [6.33, 6.63, 4.55], [3.53, 1.4, 4.78], [0.62, 9.24, 1.62], [5.14, 3.84, 9.15], [0.15, 9.16, 6.1], [9.77, 7.3, 7.94], [3.88, 2.72, 1.09], [1.74, 2.55, 2.89], [9.25, 1.19, 7.26], [9.04, 9.43, 2.8], [0.07, 0.73, 0.43], [0.29, 4.4, 4.28], [7.9, 9.84, 7.02], [4.58, 5.91, 2.66], [0.91, 6.23, 6.37], [8.52, 0.4, 4.55], [6.71, 4.17, 5.51], [3.71, 8.18, 2.15], [3.07, 5.04, 10.75], [2.25, 7.72, 0.06], [10.14, 3.89, 2.03], [9.23, 9.48, 0.2], [4.59, 7.21, 10.6], [2.52, 10.28, 6.06], [8.83, 6.7, 10.45], [0.21, 0.2, 3.42], [9.03, 2.95, 4.54], [10.73, 3.84, 8.22], [2.87, 0.24, 1.97], [7.54, 7.21, 1.54], [0.16, 7.28, 4.1], [4.19, 10.17, 10.7], [7.24, 10.2, 9.66], [2.55, 7.52, 8.28], [6.23, 9.0, 3.28], [10.34, 6.45, 1.37], [5.24, 9.01, 5.83], [0.39, 5.83, 9.65], [4.86, 9.17, 8.5], [3.02, 7.47, 5.04], [6.84, 2.29, 0.75], [9.11, 4.12, 10.66], [9.01, 5.95, 3.42], [4.93, 3.12, 3.41], [1.96, 9.91, 9.35], [6.86, 1.04, 8.1], [6.79, 7.71, 9.42], [9.49, 5.19, 6.23], [6.4, 9.44, 0.86], [7.21, 4.38, 3.01], [3.91, 9.85, 3.89], [0.58, 2.2, 5.69]], "Ta": [[3.38, 6.46, 1.03], [4.3, 10.68, 5.62], [5.48, 10.94, 9.03], [8.72, 0.26, 8.92], [3.48, 1.8, 2.91], [0.18, 5.8, 2.93], [10.42, 7.48, 6.16], [10.29, 10.49, 1.81], [10.09, 2.56, 0.49], [7.63, 8.43, 10.94], [3.34, 8.6, 9.59], [8.37, 4.63, 4.75], [5.4, 3.1, 0.03], [7.77, 0.47, 6.18], [5.4, 4.79, 4.03]], "Zr": [[7.92, 7.98, 3.44], [5.78, 5.81, 9.42], [1.6, 4.26, 9.45], [3.05, 6.35, 6.68], [0.45, 4.14, 6.38], [9.39, 5.37, 8.88], [8.54, 5.41, 1.22], [4.71, 7.84, 4.0], [4.71, 9.98, 1.79], [10.91, 2.26, 3.72]]}}, "density": {"method": "The volume that VASP's r²SCAN+rVV10 gave after the learned potential's quench.", "known_error": "It was 4% from the measured density (root mean square) in 45 oxide glasses and dense films.", "g_per_cm3": 7.13}, "thermal_conductivity": {"method": "Calculated by the harmonic theory of Allen and Feldman, in r²SCAN+rVV10 without spin, by our plane-wave PAW DFT code. That relaxed the cell's atoms again at its volume, to 0.003 eV/Å, and found its force constants by perturbation theory, at 500 eV and Γ. They were interpolated to 4×4×4 wavevectors, with the long-ranged forces of the Born charges. A mode's diffusivity sums its couplings to the others by the heat flux, and we gave that sum's delta function a Gaussian's standard deviation of 1.1 meV, which is four spacings of the lower half of the modes. The modes have Bose–Einstein statistics, and the structure is frozen at every temperature. Anharmonicity, the long free paths of sound waves, any electrons' heat and a film's interfaces are left out.", "known_error": "It usually reads low, and it failed its check on films. For about 55 bulk oxide glasses at room temperature, it gave a median 0.8 of the measured value, and 0.65 to 1.1 for eight in ten. About a quarter of those were measured as diffusivities, which we multiplied by our own heat capacities. For 19 oxide and nitride films the median was 0.8 too, but that range was 0.5 to 1.6, and it predicted the changes between one laboratory's films no better than assuming none. In–Zn and In–Ga–Zn oxides read 0.45 to 0.75, and no oxide of Hf or Zr could be checked. Other temperatures are nearly unchecked, and the cold values can be much lower still, as Si₃N₄'s was at 100 K.", "at_300_k_w_per_m_k": 0.792, "along_x_y_and_z_at_300_k_w_per_m_k": [0.765, 0.738, 0.872], "by_temperature_w_per_m_k": {"100 K": 0.399, "150 K": 0.549, "200 K": 0.658, "250 K": 0.736, "300 K": 0.792, "400 K": 0.862, "500 K": 0.901, "600 K": 0.925}}, "dielectric_response": {"method": "Perturbation theory in r²SCAN+rVV10 by our DFT code, on a shifted 2×2×2 mesh, with the ions' part from the harmonic modes at Γ. One soft mode can dominate that part in a cell.", "known_error": "These weren't themselves checked against measurements. In 356 oxide cells both constants were a median 2% above those of a method in VASP, whose static constant erred by about 25% against measured oxides. That one was 1.6 to 1.8 times too high for five of nine films with much La or Zr, and only 0.4 to 0.6 of the four highest measured constants, those of Nb₂O₅, SrTa₂O₆, LaLuO₃ and a bismuth borate.", "electronic_dielectric_constant": 4.54, "static_dielectric_constant": 26.7, "mean_born_charges_e": {"La": 4.48, "O": -2.55, "Ta": 5.92, "Zr": 5.3}}, "run_times": ["r²SCAN+rVV10 relaxation, perturbation theory with a field and Allen–Feldman sums in our DFT code (100 atoms): 686 s on 16 vCPUs (AMD EPYC)."]}